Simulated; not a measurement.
{"formula": "CaCrO(AsO4)", "space_group": "C2/c", "property": "infrared spectrum", "method": {"name": "r²SCAN+U (U = 1 eV on Cr), from the harmonic vibrations at Γ and the Born charges, with those charges from Berry phases, and with the electronic permittivity in HSE06", "program": "dft", "known_error": "In our tests of r²SCAN on 200 measured infrared and Raman lines of 41 crystals, half of the frequencies were within 1.6% and nine in ten within 7%, soft ones worst, but no intensity was compared with a measurement; none of those tests was on a magnet."}, "notes": ["In our tests HSE06's electronic permittivity was 5% below the measured one in MnO, and 7 to 25% below PBEsol+U's in four oxides.", "By symmetry, the optical modes are 9Ag + 12Bg, seen in Raman spectra alone; and 11Au + 13Bu, seen in infrared spectra alone.", "Only a few kinds of bond are examined in naming a mode's motion, so it may also stretch others.", "The lines are at their harmonic, transverse frequencies. Stability away from Γ wasn't calculated. Intensities are areas, averaged over directions and for a mole of the formula as it's written. A relative one has the largest as 100, and is null where symmetry forbids the line. Brackets give the direction of the field that is absorbed. Only the main shares of the kinetic energy are given.", "The remaining notes are on the crystal's structure and ground state.", "In our tests on oxides, the gap in r²SCAN with a U missed measured ones by 0.5 eV on average, and was about as often too wide as too narrow.", "r²SCAN+U can choose the wrong magnetic order, or give one to a crystal that really has none."], "values": {"infrared_active_lines": 24, "strongest_line_cm-1": 624, "its_intensity_km_per_mol": 1551, "total_intensity_km_per_mol": 5963, "highest_polar_longitudinal_frequency_cm-1": 887, "lines": [{"frequency_cm-1": 74, "symmetry": "Bg", "relative_intensity": null, "raman_active": true, "kinetic_energy": "Ca 49%, O 45%"}, {"frequency_cm-1": 110, "symmetry": "Bg", "relative_intensity": null, "raman_active": true, "kinetic_energy": "O 41%, As 36%, Ca 23%"}, {"frequency_cm-1": 118, "symmetry": "Bu (⊥ b)", "relative_intensity": 10, "raman_active": false, "kinetic_energy": "Ca 76%"}, {"frequency_cm-1": 145, "symmetry": "Ag", "relative_intensity": null, "raman_active": true, "kinetic_energy": "As 46%, O 42%"}, {"frequency_cm-1": 170, "symmetry": "Bg", "relative_intensity": null, "raman_active": true, "kinetic_energy": "As 40%, Ca 37%, O 22%"}, {"frequency_cm-1": 172, "symmetry": "Au (∥ b)", "relative_intensity": 0, "raman_active": false, "kinetic_energy": "O 51%, Cr 30%"}, {"frequency_cm-1": 178, "symmetry": "Bu (⊥ b)", "relative_intensity": 0, "raman_active": false, "kinetic_energy": "O 54%, Cr 25%"}, {"frequency_cm-1": 192, "symmetry": "Bg", "relative_intensity": null, "raman_active": true, "kinetic_energy": "O 69%, Ca 20%"}, {"frequency_cm-1": 200, "symmetry": "Bu (⊥ b)", "relative_intensity": 5, "raman_active": false, "kinetic_energy": "Ca 48%, O 26%, Cr 17%"}, {"frequency_cm-1": 231, "symmetry": "Bu (⊥ b)", "relative_intensity": 0, "raman_active": false, "kinetic_energy": "O 52%, As 24%"}, {"frequency_cm-1": 244, "symmetry": "Ag", "relative_intensity": null, "raman_active": true, "kinetic_energy": "Ca 69%, O 22%"}, {"frequency_cm-1": 247, "symmetry": "Au (∥ b)", "relative_intensity": 3, "raman_active": false, "kinetic_energy": "Ca 43%, O 35%"}, {"frequency_cm-1": 249, "symmetry": "Bg", "relative_intensity": null, "raman_active": true, "kinetic_energy": "Ca 58%, As 24%, O 18%"}, {"frequency_cm-1": 263, "symmetry": "Bu (⊥ b)", "relative_intensity": 4, "raman_active": false, "kinetic_energy": "Cr 38%, O 38%, As 16%"}, {"frequency_cm-1": 272, "symmetry": "Bg", "relative_intensity": null, "raman_active": true, "kinetic_energy": "O 73%, As 20%"}, {"frequency_cm-1": 274, "symmetry": "Au (∥ b)", "relative_intensity": 16, "raman_active": false, "kinetic_energy": "Cr 53%, O 47%"}, {"frequency_cm-1": 276, "symmetry": "Ag", "relative_intensity": null, "raman_active": true, "kinetic_energy": "O 84%"}, {"frequency_cm-1": 291, "symmetry": "Bu (⊥ b)", "relative_intensity": 0, "raman_active": false, "kinetic_energy": "O 46%, Cr 39%"}, {"frequency_cm-1": 308, "symmetry": "Bu (⊥ b)", "relative_intensity": 10, "raman_active": false, "kinetic_energy": "O 65%, Cr 29%"}, {"frequency_cm-1": 315, "symmetry": "Au (∥ b)", "relative_intensity": 0, "raman_active": false, "kinetic_energy": "Cr 61%, O 23%"}, {"frequency_cm-1": 317, "symmetry": "Bg", "relative_intensity": null, "raman_active": true, "kinetic_energy": "O 98%"}, {"frequency_cm-1": 332, "symmetry": "Bu (⊥ b)", "relative_intensity": 30, "raman_active": false, "kinetic_energy": "O 53%, Cr 45%"}, {"frequency_cm-1": 341, "symmetry": "Ag", "relative_intensity": null, "raman_active": true, "kinetic_energy": "O 98%"}, {"frequency_cm-1": 361, "symmetry": "Au (∥ b)", "relative_intensity": 3, "raman_active": false, "kinetic_energy": "O 63%, Cr 22%"}, {"frequency_cm-1": 389, "symmetry": "Au (∥ b)", "relative_intensity": 22, "raman_active": false, "kinetic_energy": "O 67%, Cr 22%"}, {"frequency_cm-1": 407, "symmetry": "Bu (⊥ b)", "relative_intensity": 17, "raman_active": false, "kinetic_energy": "O 77%"}, {"frequency_cm-1": 415, "symmetry": "Ag", "relative_intensity": null, "raman_active": true, "kinetic_energy": "O 92%"}, {"frequency_cm-1": 424, "symmetry": "Au (∥ b)", "relative_intensity": 16, "raman_active": false, "kinetic_energy": "O 81%"}, {"frequency_cm-1": 430, "symmetry": "Ag", "relative_intensity": null, "raman_active": true, "kinetic_energy": "O 91%"}, {"frequency_cm-1": 455, "symmetry": "Bg", "relative_intensity": null, "raman_active": true, "kinetic_energy": "O 81%, As 16%"}, {"frequency_cm-1": 476, "symmetry": "Au (∥ b)", "relative_intensity": 5, "raman_active": false, "kinetic_energy": "O 59%, Cr 31%"}, {"frequency_cm-1": 480, "symmetry": "Bg", "relative_intensity": null, "raman_active": true, "kinetic_energy": "O 89%"}, {"frequency_cm-1": 488, "symmetry": "Bu (⊥ b)", "relative_intensity": 12, "raman_active": false, "kinetic_energy": "O 71%"}, {"frequency_cm-1": 521, "symmetry": "Ag", "relative_intensity": null, "raman_active": true, "kinetic_energy": "O 89%"}, {"frequency_cm-1": 535, "symmetry": "Au (∥ b)", "relative_intensity": 13, "raman_active": false, "kinetic_energy": "O 62%, Cr 37%"}, {"frequency_cm-1": 624, "symmetry": "Bu (⊥ b)", "relative_intensity": 100, "raman_active": false, "kinetic_energy": "O 79%, Cr 21%"}, {"frequency_cm-1": 725, "symmetry": "Bg", "relative_intensity": null, "raman_active": true, "kinetic_energy": "O 97%"}, {"frequency_cm-1": 772, "symmetry": "Bu (⊥ b)", "relative_intensity": 41, "raman_active": false, "kinetic_energy": "O 81%, As 19%", "motion": "stretches As–O"}, {"frequency_cm-1": 786, "symmetry": "Au (∥ b)", "relative_intensity": 42, "raman_active": false, "kinetic_energy": "O 83%, As 16%", "motion": "stretches As–O"}, {"frequency_cm-1": 794, "symmetry": "Bg", "relative_intensity": null, "raman_active": true, "kinetic_energy": "O 82%, As 18%", "motion": "stretches As–O"}, {"frequency_cm-1": 807, "symmetry": "Ag", "relative_intensity": null, "raman_active": true, "kinetic_energy": "O 84%, As 16%", "motion": "stretches As–O"}, {"frequency_cm-1": 812, "symmetry": "Bu (⊥ b)", "relative_intensity": 29, "raman_active": false, "kinetic_energy": "O 83%, As 17%", "motion": "stretches As–O"}, {"frequency_cm-1": 823, "symmetry": "Au (∥ b)", "relative_intensity": 3, "raman_active": false, "kinetic_energy": "O 96%", "motion": "stretches As–O"}, {"frequency_cm-1": 829, "symmetry": "Ag", "relative_intensity": null, "raman_active": true, "kinetic_energy": "O 98%", "motion": "stretches As–O"}, {"frequency_cm-1": 870, "symmetry": "Bg", "relative_intensity": null, "raman_active": true, "kinetic_energy": "O 84%, As 15%", "motion": "stretches As–O"}]}, "structure": {"cell": {"a": 6.677, "b": 8.818, "c": 7.062, "beta": 113.59}, "sites": [["Ca", "4e", 0, 0.3224, 0.25], ["Cr", "4a", 0, 0, 0], ["As", "4e", 0, 0.681, 0.25], ["O", "4e", 0, 0.075, 0.25], ["O", "8f", 0.1094, 0.2115, 0.6162], ["O", "8f", 0.181, 0.4362, 0.9255]], "relaxed_in": "r²SCAN+U (U = 1 eV on Cr)", "starting_structure": "a calculated one from the Alexandria database"}, "ground_state": {"method": "r²SCAN+U", "program": "dft", "energy_above_hull_meV_per_atom": 45, "magnetic_order": "antiferromagnetic"}, "notes_on_the_results": {"notes": ["The Born charges, as means over directions and each element's atoms, are 2.52 for Ca, 3.60 for Cr, 3.70 for As and −1.97 for O. A line's dipole needn't follow from the mean Born charges, since their principal values run from 2.83 to 4.57 for Cr and from −4.20 to −1.19 for O."]}, "run_times": {"this_property": ["r²SCAN+U finite-difference Γ-point phonons with their ground state (32 atoms, 40 k-points, spin-polarised): 10 min on 16 vCPUs (Intel Xeon).", "r²SCAN+U single point with Berry-phase polarisation, 25 runs (32 atoms, 80 k-points, spin-polarised): 30 s to 2.6 min each on 16 vCPUs, summing to 37 min.", "HSE06 single point (32 atoms, 12 k-points, spin-polarised): 50 s on 16 vCPUs (Intel Xeon).", "HSE06 DFPT permittivity and Born charges with their ground state (32 atoms, 12 k-points, further k-points of its own for the field's response, spin-polarised): 7.2 min on 32 vCPUs (Intel Xeon).", "Together these used 17 vCPU-hours."]}}